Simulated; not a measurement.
{"reaction": "[Ru(H₂PO₄)₂(H₂O)₄]⁺ ⇌ [Ru(H₂PO₄)₂(OH)(H₂O)₃] + H⁺", "what": "Loss of a proton from Ru(III) with 2 × phosphate, at a net charge of +1", "ligand": {"name": "phosphate", "as_a_neutral_molecule": "H₃PO₄", "SMILES_without_its_movable_protons,_and_with_its_donors_numbered": "[O-:1]P([O-:2])([O-:3])=[O:4]"}, "about": "An equilibrium in water at 25 °C and infinite dilution, of the sort that decides what wet etches, cleans and polishes dissolve and keep in solution. A complex here has one central atom, and is given in its lowest form found, with whatever number of bound waters that has. Ions and ligands are crossed to fill series, so many of these species would really precipitate, polymerise or react further, or form too slowly to be seen, and none of that is considered.", "series": ["Loss of a proton from M(III) with 2 × phosphate, at a net charge of +1", "Loss of a proton from Ru(III) with 2 × L, at a net charge of +1", "Loss of a proton from Ru(III) with n × phosphate, at a net charge of +3 − n", "Loss of a proton from Ru(III) with 2 × phosphate, at a net charge of q"], "method": {"solvent": "There are two models of the water, both inside a continuum. The fuller one gives each solute 12 explicit outer waters, beyond any that are bound to its centre. The other has no outer waters. The continuum has no hydrogen bonds, and hydrates small or highly charged ions too weakly, so without outer waters a reaction that neutralises charge is often too favourable by many powers of ten.", "structures": "The learned potential OrbMol-v2, with a cheap continuum and corrections from DFT, searched the number of bound waters, the donors, the protons' places, the shape and the conformation. The lowest forms were then relaxed in B3LYP-D4 by PySCF, in C-PCM water with SMD's radii, with def2-SVP on H to F, def2-TZVP on heavier atoms (less the main groups' f functions), and diffuse functions on N, chalcogens and halogens. They were ranked by their free energy in ωB97M-V, the main method, less 8 kJ/mol for each bound water, which is our estimate of its gain from outer waters. The lowest was given outer waters, as were any close second and any likely form with one or two more bound waters, which may last only among outer ones. The lowest of those was then taken, by that method and the potential's vibrations, or by DFT's own where those were in doubt. It's used in every method. The model with no outer waters uses the form from which that cluster was begun, which needn't be its own lowest. Except under its clusters, a species is described below as it is with no outer waters.", "outer_waters": "The learned potential searched about 250 arrangements of the outer waters on that form, and B3LYP-D4 relaxed the whole of the likeliest cluster in which the solute keeps its protons and ligands. Its vibrations are from one-sided differences of DFT's forces, less the potential's estimate of their anharmonic error. A solute X has the chemical potential of X(H₂O)₁₂, less that of (H₂O)₁₂ at a twelfth of the liquid's concentration. One minimum so stands for the liquid's many arrangements. Bound waters may come off as it relaxes, which leaves more than 12 outer ones, and those further ones are subtracted at water's own chemical potential. The solute's conformation isn't searched again among the waters, so it may keep an inner hydrogen bond that they would really open. A free ligand, or an ion with only water's ligands, usually has the mean of two or three independent searches. Any CCSD(T) value with outer waters is ωB97M-V's, plus what CCSD(T) changes in the reaction without them, in which each proton is for this counted as H₃O⁺ less H₂O. There is none if a species has another form among the waters.", "free_energies": "All methods share the terms for nuclear motion: a rigid rotor with B3LYP-D4's unscaled harmonic vibrations, from differences of its forces, with Grimme's free-rotor entropy for modes under about 100 cm⁻¹. Small imaginary wavenumbers, which waters' nearly free turns often give, count as real. The terms include the spin's multiplicity and the symmetry number, which for a complex and its clusters is that of its donors on the nearest ideal polyhedron, halved if it's chiral and its ligand isn't. A linear complex has the whole molecule's, if that is larger. Other forms, conformers and orbital degeneracy aren't counted. Solutes are at 1 mol/L, and water is the pure liquid.", "energies": "Final energies are single points by PySCF, in the def2-TZVPD basis with density fitting, in SMD's continuum of water at 25 °C, with SMD18's radii for Br and I and at least 2 Å for each metal. Elements past Kr have def2's scalar-relativistic core potentials, and there is no other relativity, no spin–orbit coupling and no counterpoise correction. The second continuum is C-PCM, with 1.2 times the van der Waals radii (1.32 Å for H, and at least 2.4 Å for metals) and no surface tensions. The values in a vacuum are on the same structures. There most ions with two or more negative charges don't bind their last electrons, which only the basis holds in. Open shells are unrestricted. Several fillings of the centre's open shell were tried where its levels lie close.", "water": "With outer waters, a water molecule's chemical potential is the step from (H₂O)₁₂ to (H₂O)₁₃, by the means of about 16 searches of each. Without them, it's that of one molecule in the continuum, at 55.34 mol/L.", "protons": "With outer waters, the proton's chemical potential is calculated, as the step from (H₂O)₁₂ to H⁺(H₂O)₁₂. Without them it isn't calculated: its hydration free energy is −1112.5 kJ/mol, which Tissandier and colleagues derived from measurements (as given by Kelly, Cramer and Truhlar, J. Phys. Chem. B 111, 408).", "properties": "Charges, spins and Wiberg's bond orders are of ωB97M-V's orbitals in SMD, in intrinsic atomic orbitals that are built on the free atoms' Hartree–Fock orbitals. The frontier levels are that calculation's too, where the lowest empty one is often a diffuse state, and the dipole is about the centre of mass.", "tests": "Of 464 species that were searched again with twice the starts, 13 came out over 14 kJ/mol lower with outer waters, which is 2.5 powers of ten in a constant, and 13 as much higher. The largest fall was 25 kJ/mol. Of 925 searches of outer waters on ions that had several, 1 ended over 25 kJ/mol above their middle one, or the lower of two. Such a stray is left out, but wouldn't be noticed in a complex with a ligand, which nearly always has only one. In 189 reactions with no outer waters, ωB97M-V/def2-QZVPPD was 2.9 kJ/mol from the main method on average (4.2% of their free energies' mean size). In 189 reactions with no outer waters, ωB97M-V by Psi4 was 0.9 kJ/mol from the main method on average (1.3% of their free energies' mean size).", "runs": "The runs below include those on rival forms, whose warnings needn't apply to the forms that are used."}, "results": [{"model": "with 12 outer waters", "equation": "[Ru(H₂PO₄)₂(H₂O)₄]⁺ ⇌ [Ru(H₂PO₄)₂(OH)(H₂O)₃] + H⁺", "known_error": "Against 183 pKa values of complexes and oxoacids that were measured, or follow from measured constants, ωB97M-V's values with 12 outer waters were 1.6 powers of ten off on average (26% of their mean size), with a mean error of −0.3. The other methods' average misses were: PBE0-D3(BJ) 2.2, r²SCAN-D4 2.6, CCSD(T) 2.1 (on 81). Between like-charged cases that differ only in the ion or the ligand, the 1548 changes were off by 55% of their measured mean size, and 90% of the 1221 of a power of ten or more had the right sign. Within one oxidation state, the 563 changes were off by 80% of their measured mean size, and 85% of the 362 of a power of ten or more had the right sign. The check of ωB97M-V, whose marks were 2 powers of ten, 50% and 85%, was missed. For the 50 with this case's charges, the mean error was −0.1, with a standard deviation of 2.5. For the 3 with this ion, the mean error was −2.0. For the 10 with this ligand, the mean error was −2.0, with a standard deviation of 2.0.", "scatter": "Independent searches of one solute's outer waters scatter by about 6 kJ/mol, which here is a standard deviation of about 1.4 in the value.", "pKa": {"ωB97M-V": 6.1, "PBE0-D3(BJ)": 4.8, "r²SCAN-D4": 4.7}, "agreement": "The 3 methods agree in sign, and span 1.4, or 23% of ωB97M-V's value. They share the structures and the model of the water, whose errors aren't in that spread."}, {"model": "with no outer waters", "equation": "[Ru(H₂PO₄)₂(H₂O)₄]⁺ ⇌ [Ru(H₂PO₄)₂(OH)(H₂O)₃] + H⁺", "known_error": "Against 184 pKa values of complexes and oxoacids that were measured, or follow from measured constants, ωB97M-V's values with no outer waters were 3.7 powers of ten off on average (61% of their mean size), with a mean error of −1.6. The other methods' average misses were: PBE0-D3(BJ) 3.7, r²SCAN-D4 3.6, LC-ωPBE-D3(BJ) 3.8, CCSD(T) 4.3 (on 98). Between like-charged cases that differ only in the ion or the ligand, the 1583 changes were off by 91% of their measured mean size, and 87% of the 1256 of a power of ten or more had the right sign. Within one oxidation state, the 564 changes were off by 118% of their measured mean size, and 85% of the 363 of a power of ten or more had the right sign. The check of ωB97M-V, whose marks were 2 powers of ten, 50% and 85%, was missed. For the 50 with this case's charges, the mean error was −2.6, with a standard deviation of 3.1. For the 3 with this ion, the mean error was −3.6. For the 10 with this ligand, the mean error was −1.8, with a standard deviation of 1.5.", "pKa": {"ωB97M-V": -0.5, "PBE0-D3(BJ)": 1.9, "r²SCAN-D4": 0.2, "LC-ωPBE-D3(BJ)": 2.4}, "agreement": "The 4 methods differ in sign, and span 2.9. They share the structures and the model of the water, whose errors aren't in that spread.", "in_another_continuum": {"ωB97M-V in C-PCM": -2.6}}], "free_energy's_parts_kJ_per_mol": {"ωB97M-V energy in a vacuum": 950.0, "ωB97M-V SMD solvation": 206.9, "the protons' cited hydration": -1112.5, "B3LYP-D4 nuclear motion, with spin and symmetry": -47.0, "total with no outer waters": -2.6, "ωB97M-V change to the model with outer waters": 37.3, "total with 12 outer waters": 34.7}, "species": [{"species": "[Ru(H₂PO₄)₂(H₂O)₄]⁺", "spin": "doublet", "spins_tried": ["doublet"], "ωB97M-V_⟨S²⟩": 0.753, "coordination_number": 6, "shape": "octahedral", "opposite_each_other": ["H₂O and H₂O", "H₂O and phosphoryl O of H₂PO₄", "H₂O and phosphoryl O of H₂PO₄"], "bonds_to_the_centre": [{"donor": "phosphoryl O of H₂PO₄", "B3LYP-D4_lengths_Å": [1.996, 2.022], "ωB97M-V_bond_orders": [0.51, 0.45]}, {"donor": "H₂O", "B3LYP-D4_lengths_Å": [2.065, 2.065, 2.094, 2.096], "ωB97M-V_bond_orders": [0.35, 0.37, 0.33, 0.35]}], "ωB97M-V_charges_e": {"Ru": 1.4, "H₂PO₄, on average": -0.58, "H₂O, on average": 0.19}, "ωB97M-V_spin_on_the_centre": 0.91, "the_ligands'_movable_protons_are_on": {"phosphoryl O": 4}, "most_positive_proton": {"on": "O", "ωB97M-V_charge_e": 0.452, "B3LYP-D4_bond_length_Å": 0.974}, "ωB97M-V_levels_eV": {"highest filled": -9.781, "lowest empty": -1.173}, "ωB97M-V_dipole_D": 15.93, "ωB97M-V_SMD_solvation_energy_kJ_per_mol": -400.6, "B3LYP-D4_zero_point_energy_kJ_per_mol": 476.7, "symmetry_number": 2, "searched": {"relaxations by the learned potential": 1232, "constitutions ranked by DFT": 63, "forms that DFT began to relax": 15}, "B3LYP-D4_harmonic_wavenumbers_cm⁻¹": "35 53 85 90 112 128 133 149 151 160 163 165 184 198 206 221 230 242 249 278 285 305 368 376 397 398 410 417 421 430 440 448 471 489 494 501 514 566 586 638 734 749 768 779 820 854 870 901 908 927 968 982 998 1005 1029 1052 1146 1150 1219 1585 1589 1597 1603 3055 3142 3405 3704 3707 3732 3737 3746 3748 3750 3774 3786", "B3LYP-D4_atoms_Å": "Ru 0.000 0.000 0.000; O 0.556 0.106 1.914; P 2.004 -0.116 2.414; O 2.760 1.262 2.358; O 1.942 -0.348 3.983; O 2.692 -1.232 1.694; O -0.715 1.889 0.103; P 0.076 3.088 0.635; O 1.565 2.933 0.675; O -0.560 3.361 2.062; O -0.240 4.351 -0.268; O 1.808 0.686 -0.808; O -1.874 -0.663 0.658; O -0.684 -0.169 -1.941; O 0.800 -1.903 -0.064; H -2.426 0.070 0.985; H 2.028 1.564 -0.409; H -0.061 -0.513 -2.605; H 1.599 -1.892 0.541; H -1.184 4.567 -0.379; H -1.533 -0.627 -2.073; H 1.731 -1.261 4.249; H 2.577 0.106 -0.675; H -0.173 4.109 2.552; H 0.214 -2.618 0.239; H 2.325 1.950 1.767; H -1.820 -1.294 1.398", "its_clusters_with_outer_waters": [{"hydrogen_bonds_given_to_the_outer_waters": 9, "hydrogen_bonds_taken_from_them": 6, "ωB97M-V_charge_on_them_e": 0.63, "B3LYP-D4_bonds_to_the_centre_Å": {"phosphoryl O of H₂PO₄": [2.019, 2.023], "H₂O": [2.035, 2.06, 2.082, 2.13]}, "ωB97M-V_chemical_potential_less_that_with_no_outer_waters_kJ_per_mol": -78.6}], "the_first_cluster's_B3LYP-D4_atoms_Å": "Ru 0.000 0.000 0.000; O 0.849 0.292 1.808; P 2.316 0.643 2.150; O 2.423 2.206 2.373; O 2.603 0.077 3.580; O 3.291 0.173 1.104; O -0.868 1.827 0.032; P -0.233 3.225 0.240; O 1.272 3.207 0.222; O -0.822 3.781 1.590; O -0.759 4.189 -0.872; O 1.728 0.769 -0.980; O -1.658 -0.793 0.978; O -0.952 -0.345 -1.794; O 0.762 -1.879 -0.169; H -2.330 -0.111 1.228; H 1.717 1.746 -0.828; H -0.302 -0.427 -2.551; H 1.656 -2.124 0.210; H -1.745 4.059 -1.143; H -1.562 -1.139 -1.775; H 2.352 -0.919 3.640; H 2.497 0.468 -0.426; H -0.875 3.073 2.331; H 0.123 -2.626 0.009; H 2.032 2.706 1.585; H -1.406 -1.312 1.783; O -2.720 -2.309 -1.494; H -3.041 -2.760 -2.290; H -3.463 -1.724 -1.198; O 3.089 -2.490 0.922; H 3.394 -1.548 0.952; H 3.748 -2.989 0.417; O -3.357 1.264 1.052; H -2.575 1.713 0.659; H -3.583 1.756 1.856; O -4.563 -0.399 -0.793; H -5.517 -0.539 -0.697; H -4.290 0.170 -0.038; O 1.034 -0.217 -3.522; H 1.565 0.141 -2.780; H 1.472 -1.046 -3.771; O 1.221 2.946 4.859; H 1.138 3.905 4.976; H 1.767 2.835 4.055; O -0.878 1.916 3.378; H -0.392 1.225 2.880; H -0.217 2.250 4.030; O -3.179 3.809 -1.600; H -3.775 3.831 -0.835; H -3.213 2.870 -1.935; O 1.950 -2.422 3.495; H 0.989 -2.486 3.280; H 2.402 -2.657 2.656; O -0.760 -2.600 2.773; H -0.887 -3.220 2.021; H -1.338 -2.925 3.480; O -1.099 -3.730 0.251; H -0.940 -4.622 -0.093; H -1.786 -3.326 -0.334; O -3.183 1.295 -2.565; H -3.815 0.740 -2.058; H -2.319 0.883 -2.360"}, {"species": "[Ru(H₂PO₄)₂(OH)(H₂O)₃]", "spin": "doublet", "spins_tried": ["doublet"], "ωB97M-V_⟨S²⟩": 0.753, "coordination_number": 6, "shape": "octahedral", "opposite_each_other": ["H₂O and H₂O", "H₂O and phosphoryl O of H₂PO₄", "OH and phosphoryl O of H₂PO₄"], "bonds_to_the_centre": [{"donor": "phosphoryl O of H₂PO₄", "B3LYP-D4_lengths_Å": [2.055, 2.123], "ωB97M-V_bond_orders": [0.41, 0.3]}, {"donor": "OH", "B3LYP-D4_lengths_Å": [1.931], "ωB97M-V_bond_orders": [0.75]}, {"donor": "H₂O", "B3LYP-D4_lengths_Å": [2.088, 2.107, 2.114], "ωB97M-V_bond_orders": [0.35, 0.32, 0.33]}], "ωB97M-V_charges_e": {"Ru": 1.33, "H₂PO₄, on average": -0.67, "H₂O, on average": 0.16, "OH": -0.48}, "ωB97M-V_spin_on_the_centre": 0.85, "the_ligands'_movable_protons_are_on": {"phosphoryl O": 4}, "most_positive_proton": {"on": "O", "ωB97M-V_charge_e": 0.445, "B3LYP-D4_bond_length_Å": 0.974}, "ωB97M-V_levels_eV": {"highest filled": -9.082, "lowest empty": -0.423}, "ωB97M-V_dipole_D": 11.84, "ωB97M-V_SMD_solvation_energy_kJ_per_mol": -193.7, "B3LYP-D4_zero_point_energy_kJ_per_mol": 446.8, "symmetry_number": 1, "searched": {"relaxations by the learned potential": 308, "constitutions ranked by DFT": 31, "forms that DFT began to relax": 9}, "other_forms": [{"form": "[Ru(HPO₄)(H₂PO₄)(H₂O)₄]", "spin": "doublet", "shape": "octahedral", "donors": {"phosphoryl O of HPO₄": 1, "phosphoryl O of H₂PO₄": 1, "H₂O": 4}, "the_ligands'_movable_protons_are_on": {"phosphoryl O": 3}, "free_energy_above_it_with_no_outer_waters_kJ_per_mol": {"ωB97M-V": 8.6, "PBE0-D3(BJ)": 5.3, "r²SCAN-D4": 7.3, "LC-ωPBE-D3(BJ)": 7.6}}, {"form": "[Ru(HPO₄)(H₂PO₄)(H₂O)₃]", "spin": "doublet", "shape": "octahedral", "donors": {"phosphoryl O of H₂PO₄": 1, "phosphoryl O of HPO₄": 2, "H₂O": 3}, "the_ligands'_movable_protons_are_on": {"phosphoryl O": 3}, "free_energy_above_it_with_no_outer_waters_kJ_per_mol": {"ωB97M-V": 15.2, "PBE0-D3(BJ)": 14.8, "r²SCAN-D4": 17.3, "LC-ωPBE-D3(BJ)": 13.7}}], "B3LYP-D4_harmonic_wavenumbers_cm⁻¹": "64i 60 81 101 108 125 136 154 158 166 177 188 200 216 228 238 247 255 286 306 311 357 372 391 399 406 413 418 440 442 482 490 498 511 524 552 593 612 642 735 748 756 805 852 855 903 905 948 968 984 993 1007 1016 1026 1115 1138 1163 1246 1596 1601 1609 3097 3115 3425 3514 3714 3734 3742 3746 3755 3764 3784", "B3LYP-D4_atoms_Å": "Ru 0.000 0.000 0.000; O -2.016 -0.186 -0.352; P -2.891 -0.962 0.636; O -2.319 -2.271 1.100; O -4.303 -1.235 -0.016; O -3.230 0.000 1.860; O -0.474 0.126 2.066; P 0.168 -0.786 3.122; O 0.025 -0.104 4.553; O -0.702 -2.106 3.226; O 1.620 -1.056 2.898; O -0.173 2.099 -0.062; O 0.171 -2.107 -0.022; O 0.454 -0.077 -1.875; O 2.004 0.145 0.566; H -1.350 -2.230 2.470; H -4.761 -0.454 -0.375; H -2.387 0.343 2.236; H -0.890 0.037 4.853; H -0.850 2.406 -0.690; H -0.438 2.465 0.801; H 0.899 -2.463 0.515; H -0.663 -2.474 0.359; H 0.347 0.791 -2.299; H 2.324 1.057 0.677; H 2.075 -0.298 1.464", "forms_compared_with_outer_waters": {"about": "Each is from its own search, and as DFT left it. Their free energies are by ωB97M-V and the learned potential's vibrations, and are unsure by about 10 kJ/mol. ", "forms": [{"form": "[Ru(H₂PO₄)₂(OH)(H₂O)₃]", "spin": "doublet", "shape": "octahedral", "donors": {"phosphoryl O of H₂PO₄": 2, "H₂O": 3, "OH": 1}, "the_ligands'_movable_protons_are_on": {"phosphoryl O": 4}, "free_energy_kJ_per_mol": 0}, {"form": "[Ru(HPO₄)(H₂PO₄)(H₂O)₄]", "spin": "doublet", "shape": "octahedral", "donors": {"phosphoryl O of HPO₄": 1, "phosphoryl O of H₂PO₄": 1, "H₂O": 4}, "the_ligands'_movable_protons_are_on": {"phosphoryl O": 3}, "free_energy_kJ_per_mol": 3}]}, "its_clusters_with_outer_waters": [{"hydrogen_bonds_given_to_the_outer_waters": 8, "hydrogen_bonds_taken_from_them": 7, "ωB97M-V_charge_on_them_e": 0.29, "B3LYP-D4_bonds_to_the_centre_Å": {"phosphoryl O of H₂PO₄": [2.055, 2.09], "OH": [1.955], "H₂O": [2.083, 2.084, 2.126]}, "ωB97M-V_chemical_potential_less_that_with_no_outer_waters_kJ_per_mol": -48.3}], "the_first_cluster's_B3LYP-D4_atoms_Å": "Ru 0.000 0.000 0.000; O -1.924 -0.330 -0.642; P -2.977 -1.175 0.086; O -2.413 -2.264 0.966; O -3.908 -1.748 -1.031; O -3.900 -0.195 0.933; O -0.705 0.244 1.952; P -0.245 -0.559 3.181; O -0.672 0.210 4.481; O -1.062 -1.915 3.186; O 1.237 -0.781 3.225; O -0.337 2.090 -0.197; O 0.248 -2.067 0.084; O 0.763 -0.150 -1.793; O 1.895 0.306 0.810; H -1.618 -2.043 2.355; H -4.862 -2.040 -0.769; H -3.485 0.707 1.142; H -1.671 0.372 4.611; H -0.403 2.359 -1.164; H -1.191 2.323 0.227; H 1.147 -2.473 0.295; H -0.473 -2.526 0.551; H 0.619 0.651 -2.324; H 2.083 1.279 0.935; H 1.881 -0.097 1.717; O -3.180 0.700 4.854; H -3.790 0.075 4.384; H -3.405 0.623 5.794; O 2.649 -3.022 0.318; H 3.029 -2.769 1.192; H 3.005 -2.393 -0.355; O 1.991 2.953 1.034; H 2.595 3.419 0.434; H 1.128 2.925 0.566; O 3.202 -1.289 -1.767; H 2.320 -0.825 -1.807; H 3.843 -0.591 -1.570; O -6.223 -4.505 1.279; H -5.435 -4.237 1.825; H -5.974 -5.345 0.866; O -6.288 -2.433 -0.431; H -6.785 -2.680 -1.226; H -6.298 -3.239 0.157; O -2.605 1.994 1.498; H -1.896 1.453 1.932; H -2.948 2.603 2.169; O -4.796 -0.985 3.443; H -4.575 -0.708 2.525; H -5.738 -0.784 3.553; O -4.110 -3.614 2.709; H -4.440 -2.790 3.128; H -3.495 -3.266 2.026; O -2.519 0.834 -3.056; H -2.366 0.401 -2.182; H -3.403 1.226 -2.990; O 3.353 -2.453 2.911; H 2.581 -1.866 3.094; H 4.133 -1.904 3.081; O -0.435 2.519 -2.782; H -1.254 2.002 -3.003; H -0.570 3.411 -3.137"}], "run_times": ["a search by a learned potential (OrbMol-v2, with a cheap continuum), with single points by B3LYP-D4 in C-PCM water in PySCF, 2 runs (30 atoms): 558 to 1,012 s each on 16 vCPUs (AMD EPYC, Intel Xeon).", "relaxation of the likeliest forms by B3LYP-D4 in C-PCM water, in PySCF, 4 runs (26 to 27 atoms): 1,171 to 3,305 s each on 16 vCPUs (AMD EPYC, Intel Xeon).", "a search by a learned potential (OrbMol-v2, with a cheap continuum), with single points and forces by B3LYP-D4 in C-PCM water in PySCF, 3 runs (27 to 30 atoms): 1,191 to 1,565 s each on 16 vCPUs (AMD EPYC, Intel Xeon).", "a search by a learned potential (OrbMol-v2, with a cheap continuum), with single points by B3LYP-D4 in C-PCM water in PySCF (3 atoms): 18 s on 8 vCPUs (AMD EPYC).", "relaxation of the likeliest forms by B3LYP-D4 in C-PCM water, in PySCF (3 atoms): 17 s on 4 vCPUs (AMD EPYC).", "vibrations by B3LYP-D4 in C-PCM water, in PySCF (3 atoms): 5 s on 4 vCPUs (AMD EPYC).", "def2-TZVPD single points in PySCF, in four functionals in SMD water, and in ωB97M-V also in C-PCM and a vacuum (3 atoms): 11 s on 4 vCPUs (AMD EPYC).", "def2-TZVPD single points in PySCF, in four functionals in SMD water, and in ωB97M-V also in C-PCM and a vacuum, 7 runs (23 to 27 atoms): 934 to 1,280 s each on 8 vCPUs (AMD EPYC).", "vibrations by B3LYP-D4 in C-PCM water, in PySCF, 4 runs (23 to 27 atoms): 931 to 1,649 s each on 32 vCPUs (AMD EPYC, Intel Xeon).", "a search of outer waters by a learned potential (OrbMol-v2, with a cheap continuum), 3 runs (62 to 63 atoms): 1,034 to 1,415 s each on 32 vCPUs (AMD EPYC, Intel Xeon).", "relaxation with outer waters by B3LYP-D4 in C-PCM water, in PySCF, 3 runs (62 to 63 atoms): 2,000 to 2,708 s each on 32 vCPUs (AMD EPYC).", "vibrations with outer waters by B3LYP-D4 in C-PCM water, in PySCF, 13 runs (62 to 63 atoms): 2,680 to 4,897 s each on 32 vCPUs (AMD EPYC, Intel Xeon).", "def2-TZVPD single points in PySCF, in three functionals in SMD water, 3 runs (62 to 63 atoms): 1,639 to 2,114 s each on 32 vCPUs (AMD EPYC)."]}